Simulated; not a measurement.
{"formula": "Sr2AgHg", "space_group": "Amm2", "property": "plasma frequency and Fermi velocity", "method": {"name": "r²SCAN", "program": "The DFT code and BoltzTraP2 26.3.1", "known_error": "In our tests on 28 metals, its plasma frequencies missed the measured ones by 13% in the median and were mostly too high, most of all in the magnets Fe and FeSn, at 1.7 and 2.6 times the measured."}, "notes": ["BoltzTraP2 interpolated the bands from 650 irreducible k-points. The sums over the Fermi surface are at 300 K, without spin–orbit coupling. The plasma frequency is Drude's, unscreened. All electrons are taken to have one mean free path λ, which isn't calculated. Correlations that make electrons heavier are left out."], "caution": "The crystal's structure or ground state is in some doubt; see the notes after the results.", "structure": {"cell": {"a": 4.841, "b": 4.451, "c": 12.112}, "sites": [["Sr", "2a", 0, 0, 0], ["Sr", "2b", 0.5, 0, 0.2812], ["Ag", "2a", 0, 0, 0.7128], ["Hg", "2b", 0.5, 0, 0.5675]], "relaxed_in": "r²SCAN", "starting_structure": "a calculated one from the Alexandria database"}, "values": {"plasma_frequency_eV": 3.78, "rms_fermi_velocity_1e5_m_per_s": 5.19, "resistivity_times_mean_free_path_1e-16_ohm_m2": 20.2, "lowest_plasma_frequency_eV": 3.38, "highest_plasma_frequency_eV": 4.29, "resistivity_times_mean_free_path_along_best_axis_1e-16_ohm_m2": 17.2, "resistivity_times_mean_free_path_along_worst_axis_1e-16_ohm_m2": 23.6}, "ground_state": {"method": "r²SCAN", "program": "dft", "energy_above_hull_meV_per_atom": 14, "magnetic_order": "none"}, "notes_on_the_results": {"notes": ["The plasma frequency is 4.29 eV along a, 3.62 along b and 3.38 along c, with a root mean square of 3.78. On their own k-mesh, these sums have 0.66 states per eV and atom at the Fermi level.", "The resistivity times λ is 17.2 × 10⁻¹⁶ Ω m² along a, 20.9 along b and 23.6 along c, with a harmonic mean of 20.2.", "The remaining notes are on the crystal's structure and ground state.", "Learned potentials relaxed some other structures of this formula and put them higher, and DFT didn't calculate them, so one may still be lower."]}, "run_times": {"this_property": ["r²SCAN single point with band energies, 4 runs (4 atoms, 320 k-points): from 25 s (bands at 116 k-points) to 39 s (bands at 268 k-points) on 4 vCPUs (Intel Xeon), summing to 2.2 min.", "r²SCAN single point with band energies (4 atoms, 320 k-points, bands at 650 k-points): 18 s on 16 vCPUs (Intel Xeon).", "BoltzTraP2, band interpolation and Boltzmann transport, 3 runs (4 atoms, 4 bands): from 10 s (116 irreducible k-points) to 14 s (268 irreducible k-points) on 4 vCPUs (Intel Xeon), summing to 34 s.", "Together these used 16 vCPU-minutes."]}}